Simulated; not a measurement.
{"formula": "Ag3Zn2Ga6", "space_group": "R-3m", "property": "Bader charges", "method": {"name": "r²SCAN, with Bader's analysis of the density", "program": "our DFT code", "known_error": "In our tests on over 100 crystals, our DFT code's and VASP's mean charges of an element differed by 0.01 e in the median, and by about 0.3 e at most, in perchlorates, where our DFT code's match a calculation with all the electrons."}, "notes": ["Sites are numbered by element in the order of the structure's list, and are given only where an element's atoms differ by 0.05 e or more.", "A Bader charge is not an oxidation state: in a salt it's usually smaller, and in an alloy it also counts how the atoms share the space.", "Our own script averages the atoms' charges, and gives any maximum of the density on a bond between two like atoms of a non-metal or metalloid to those atoms.", "Electrons between the atoms, as in an electride, count as an atom's unless the density has a maximum there."], "structure": {"cell": {"a": 3.028, "c": 69.784}, "sites": [["Ag", "3a", 0, 0, 0], ["Ag", "6c", 0, 0, 0.2704], ["Zn", "6c", 0, 0, 0.4564], ["Ga", "6c", 0, 0, 0.0939], ["Ga", "6c", 0, 0, 0.1815], ["Ga", "6c", 0, 0, 0.3648]], "relaxed_in": "r²SCAN", "starting_structure": "a calculated one from the Alexandria database"}, "values": {"mean_charges_e": {"Ag": -0.16, "Zn": 0.06, "Ga": 0.06}, "charges_of_unlike_sites_e": {"Ga1": 0.06, "Ga2": -0.05, "Ga3": 0.15}, "mean_basin_volumes_Å3": {"Ag": 18.2, "Zn": 15.1, "Ga": 16.6}}, "ground_state": {"method": "r²SCAN", "program": "our DFT code", "energy_above_hull_meV_per_atom": 90, "magnetic_order": "none"}, "run_times": {"this_property": ["Our DFT code, r²SCAN single point with Bader charges (11 atoms, 512 k-points): 32 s on 4 vCPUs (AMD EPYC)."]}}